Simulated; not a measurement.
{"formula": "Mg3Mo2Al18", "space_group": "Fd-3m", "property": "surface energy and work function", "of": {"face": "(1 1 1)", "terminations": ["3 Al, with 3 Al at 0.23 Å and Mg at 0.91 Å beneath it as cut", "6 Al, with 3 Al at 1.34 Å beneath it as cut"]}, "method": {"name": "r²SCAN on a slab", "program": "dft", "known_error": "In our r²SCAN tests, work functions were 0.2 eV too low on average and up to 0.7 (37 faces of 16 crystals), and five elements' mean surface energies within 21% of measurement; compounds' are untested."}, "notes": ["The surface stress is rough: in our test on one face of a metal, it went from 0.8 to 1.9 N/m with the mesh and the thickness.", "The cut breaks 32.7 Al–Al (2.73 to 2.96 Å), 13.1 Mg–Al (3.10 to 3.20 Å), 6.5 Mo–Al (2.59 to 2.84 Å) and 1.1 Mg–Mg (3.15 Å) bonds per nm², for the two new faces together.", "The slab's two sides differ, so its energy and stress are their means, and any pair of numbers is in the order of the terminations.", "The slab is bare and stoichiometric. A learned potential (PET-OMat) chose its cut and starting positions, from which r²SCAN relaxed it, with its middle held. A reconstruction may have been missed, and no other thickness was tried."], "values": {"mean_surface_energy_J_per_m2": 1.11, "work_function_eV": [4.44, 4.07], "mean_tensile_surface_stress_averaged_over_directions_N_per_m": 1.7, "outer_atoms_move_out_from_slab_middle_A": [{"Al": 0.2}, {"Al": -0.19}]}, "structure": {"origin_choice": 2, "cell": {"a": 14.565}, "sites": [["Mg", "8a", 0.125, 0.125, 0.125], ["Mg", "16c", 0, 0, 0], ["Mo", "16d", 0.5, 0.5, 0.5], ["Al", "48f", 0.4837, 0.125, 0.125], ["Al", "96g", 0.0588, 0.0588, 0.3238]], "relaxed_in": "r²SCAN", "starting_structure": "a calculated one from the Materials Project", "slab": {"atoms": 92, "thickness_A": 16.8, "surface_cell": {"a": 10.3, "b": 10.3, "gamma": 120.0}}}, "ground_state": {"method": "r²SCAN", "program": "dft", "energy_above_hull_meV_per_atom": 0, "magnetic_order": "none"}, "notes_on_the_results": {"notes": ["Another cut of this face gives 1.06 J/m², as the mean of its two sides."]}, "run_times": {"this_property": ["The learned potential PET-OMat, first guess at the structure, which DFT may not use (46 atoms): 10 s on 4 vCPUs (AMD EPYC).", "The learned potential PET-OMat, screening and relaxations of candidate slabs, 4 runs: from 86 s (at most 112 atoms, 1 face) to 5.0 min (at most 200 atoms, 4 faces) on 16 vCPUs (AMD EPYC), summing to 10 min.", "r²SCAN relaxation in a fixed cell, 7 runs (92 atoms, cell with vacuum): from 46 s (16 k-points, 5 steps) to 2.2 min (12 k-points, 9 steps) on 16 vCPUs (AMD EPYC), summing to 9.9 min.", "r²SCAN single point, 10 runs: from 55 s to 2.0 min (both of those: 92 atoms, 36 k-points, cell with vacuum) on 16 vCPUs (AMD EPYC), summing to 14 min.", "Together these used 9.1 vCPU-hours.", "These runs were for 7 cuts of its faces together."]}}